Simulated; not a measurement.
{"material": "amorphous P₁O₂.₁₄N₀.₂₄ on GaN", "family": "amorphous insulators on GaN and silicon carbide", "design": {"channel": "GaN", "host": "P", "guest": "P", "share": 0.3, "nitrogen": 0.1}, "what": "one periodic stack of amorphous P₁O₂.₁₄N₀.₂₄ and GaN(0001), with two interfaces", "formula": "Ga120H18N129O83P35", "method": "Quenched from the melt with the learned potential PET-MAD, and partly relaxed in r²SCAN with the channel's inner planes held. The barriers use this stack's line-up, HSE06 edges for the channel, and dielectric-dependent PBE0 edges for the vibrating glass. The channel is two mirrored halves, whose backs are capped with hydrogen and face each other across a gap.", "check_against_measurements": {"summary": "Barriers for holes were compared with 18 photoemission values from three groups, mostly of simple oxides on GaN. A change of insulator within one group's values was 0.63 eV off, against 1.03 eV for predicting no change, but among the metal oxides alone it was hardly better than predicting no change. Barriers for electrons failed the same check (1.6 eV off, no better than no change), and oxynitrides, the interface's own dipole and the other properties are unchecked.", "properties": {"barrier for holes": {"bar": "missed, with an error in a change of 0.63 eV, where 0.5 was allowed and predicting no change gives 1.03", "least_change_taken_as_resolved": "0.65 eV"}}, "failed": {"barrier for electrons": "an error in a change of 1.63 eV, against a bar of 0.50 and 1.60 for predicting no change"}}, "known_limit": "Against 12 measured cases on GaN and SiC, ten of this method's conduction edges were within about 0.8 eV, as often high as low. MgO's was about 3 eV too low, and that of an oxide of Al and Ti 1.5 eV too high. So a change in the barrier for electrons between insulators was no better than predicting none.", "caveats": ["By our own rule, a cell is partly crystallised if its cations' strongest Bragg peak is over half a perfect crystal's. Glassy ones have 0.15 to 0.4 of it, and some lie between.", "The hybrid's gaps of these glasses can miss those of real films by about 2 eV either way. Silica's is 9.9 eV against a measured 8.9 (Afanas'ev and Stesmans, 2000), and MgO's barriers on GaN are 2.3 eV for holes and 0.1 for electrons, against a measured 1.2 and 2.8 (Supardan and colleagues, 2019)."], "quench_ps": 14.4, "partly_crystallised": false, "strongest_bragg_peak_of_the_cations": 0.272, "barriers_ev": {"electrons": null, "holes": null}, "r2scan_gap_at_one_k_point_ev": 0.117, "largest_force_left_ev_angstrom": 0.072, "structure_from_learned_potential": {"lattice_angstrom": [[9.567, 5.524, 0.0], [-9.567, 5.524, 0.0], [0.0, 0.0, 49.611]], "sites_fractional": [["Ga", 0.9973, 0.4991, 0.5675], ["Ga", 0.1655, 0.832, 0.5638], ["Ga", 0.0038, 0.0022, 0.5638], ["Ga", 0.1732, 0.3389, 0.5648], ["Ga", 0.3342, 0.6639, 0.5662], ["Ga", 0.3312, 0.1691, 0.5632], ["Ga", 0.5017, 0.5034, 0.5631], ["Ga", 0.6704, 0.8367, 0.5671], ["Ga", 0.4966, 0.9995, 0.5624], ["Ga", 0.6637, 0.3322, 0.563], ["Ga", 0.8342, 0.6685, 0.5641], ["Ga", 0.8275, 0.166, 0.5654], ["N", 0.1659, 0.6628, 0.5535], ["N", 0.3299, 0.0004, 0.5517], ["N", 0.1656, 0.1707, 0.5513], ["N", 0.3354, 0.5035, 0.5506], ["N", 0.5005, 0.8321, 0.5537], ["N", 0.4988, 0.335, 0.5518], ["N", 0.6695, 0.6718, 0.5525], ["N", 0.8357, 0.0033, 0.5532], ["N", 0.6646, 0.1662, 0.5503], ["N", 0.8332, 0.4998, 0.5529], ["N", 0.001, 0.8339, 0.5516], ["N", 0.9996, 0.3334, 0.5548], ["Ga", 0.1667, 0.6652, 0.5136], ["Ga", 0.3327, 0.0, 0.5124], ["Ga", 0.1663, 0.1676, 0.5124], ["Ga", 0.3334, 0.5006, 0.5123], ["Ga", 0.5002, 0.8321, 0.5135], ["Ga", 0.4998, 0.3336, 0.5125], ["Ga", 0.6672, 0.6681, 0.513], ["Ga", 0.8334, 0.0004, 0.5134], ["Ga", 0.6669, 0.1667, 0.512], ["Ga", 0.834, 0.5001, 0.5132], ["Ga", 0.0003, 0.8335, 0.5125], ["Ga", 0.0, 0.3335, 0.514], ["N", 0.0, 0.5, 0.5003], ["N", 0.1667, 0.8333, 0.5003], ["N", 0.0, 0.0, 0.5003], ["N", 0.1667, 0.3333, 0.5003], ["N", 0.3333, 0.6667, 0.5003], ["N", 0.3333, 0.1667, 0.5003], ["N", 0.5, 0.5, 0.5003], ["N", 0.6667, 0.8333, 0.5003], ["N", 0.5, 0.0, 0.5003], ["N", 0.6667, 0.3333, 0.5003], ["N", 0.8333, 0.6667, 0.5003], ["N", 0.8333, 0.1667, 0.5003], ["Ga", 0.0, 0.5, 0.4608], ["Ga", 0.1667, 0.8333, 0.4608], ["Ga", 0.0, 0.0, 0.4608], ["Ga", 0.1667, 0.3333, 0.4608], ["Ga", 0.3333, 0.6667, 0.4608], ["Ga", 0.3333, 0.1667, 0.4608], ["Ga", 0.5, 0.5, 0.4608], ["Ga", 0.6667, 0.8333, 0.4608], ["Ga", 0.5, 0.0, 0.4608], ["Ga", 0.6667, 0.3333, 0.4608], ["Ga", 0.8333, 0.6667, 0.4608], ["Ga", 0.8333, 0.1667, 0.4608], ["N", 0.1667, 0.6667, 0.4479], ["N", 0.3333, 1.0, 0.4479], ["N", 0.1667, 0.1667, 0.4479], ["N", 0.3333, 0.5, 0.4479], ["N", 0.5, 0.8333, 0.4479], ["N", 0.5, 0.3333, 0.4479], ["N", 0.6667, 0.6667, 0.4479], ["N", 0.8333, 1.0, 0.4479], ["N", 0.6667, 0.1667, 0.4479], ["N", 0.8333, 0.5, 0.4479], ["N", 0.0, 0.8333, 0.4479], ["N", 1.0, 0.3333, 0.4479], ["Ga", 0.1667, 0.6667, 0.4085], ["Ga", 0.3333, 1.0, 0.4085], ["Ga", 0.1667, 0.1667, 0.4085], ["Ga", 0.3333, 0.5, 0.4085], ["Ga", 0.5, 0.8333, 0.4085], ["Ga", 0.5, 0.3333, 0.4085], ["Ga", 0.6667, 0.6667, 0.4085], ["Ga", 0.8333, 1.0, 0.4085], ["Ga", 0.6667, 0.1667, 0.4085], ["Ga", 0.8333, 0.5, 0.4085], ["Ga", 0.0, 0.8333, 0.4085], ["Ga", 1.0, 0.3333, 0.4085], ["N", 0.0, 0.5, 0.3956], ["N", 0.1667, 0.8333, 0.3956], ["N", 0.0, 0.0, 0.3956], ["N", 0.1667, 0.3333, 0.3956], ["N", 0.3333, 0.6667, 0.3956], ["N", 0.3333, 0.1667, 0.3956], ["N", 0.5, 0.5, 0.3956], ["N", 0.6667, 0.8333, 0.3956], ["N", 0.5, 0.0, 0.3956], ["N", 0.6667, 0.3333, 0.3956], ["N", 0.8333, 0.6667, 0.3956], ["N", 0.8333, 0.1667, 0.3956], ["Ga", 0.0, 0.5, 0.3561], ["Ga", 0.1667, 0.8333, 0.3561], ["Ga", 0.0, 0.0, 0.3561], ["Ga", 0.1667, 0.3333, 0.3561], ["Ga", 0.3333, 0.6667, 0.3561], ["Ga", 0.3333, 0.1667, 0.3561], ["Ga", 0.5, 0.5, 0.3561], ["Ga", 0.6667, 0.8333, 0.3561], ["Ga", 0.5, 0.0, 0.3561], ["Ga", 0.6667, 0.3333, 0.3561], ["Ga", 0.8333, 0.6667, 0.3561], ["Ga", 0.8333, 0.1667, 0.3561], ["N", 0.1667, 0.6667, 0.3432], ["N", 0.3333, 1.0, 0.3432], ["N", 0.1667, 0.1667, 0.3432], ["N", 0.3333, 0.5, 0.3432], ["N", 0.5, 0.8333, 0.3432], ["N", 0.5, 0.3333, 0.3432], ["N", 0.6667, 0.6667, 0.3432], ["N", 0.8333, 1.0, 0.3432], ["N", 0.6667, 0.1667, 0.3432], ["N", 0.8333, 0.5, 0.3432], ["N", 0.0, 0.8333, 0.3432], ["N", 1.0, 0.3333, 0.3432], ["H", 0.3333, 1.0, 0.3227], ["H", 0.1667, 0.1667, 0.3227], ["H", 0.3333, 0.5, 0.3227], ["H", 0.5, 0.8333, 0.3227], ["H", 0.6667, 0.6667, 0.3227], ["H", 0.6667, 0.1667, 0.3227], ["H", 0.8333, 0.5, 0.3227], ["H", 0.0, 0.8333, 0.3227], ["H", 1.0, 0.3333, 0.3227], ["Ga", 0.0004, 0.4963, 0.0003], ["Ga", 0.1599, 0.8257, 0.0016], ["Ga", 0.9965, 0.9937, 1.0], ["Ga", 0.1683, 0.3327, 0.0005], ["Ga", 0.3303, 0.6606, 0.0001], ["Ga", 0.3311, 0.1604, 0.9992], ["Ga", 0.4998, 0.5005, 0.0007], ["Ga", 0.6643, 0.8442, 0.9982], ["Ga", 0.4955, 0.9962, 0.0001], ["Ga", 0.6661, 0.3284, 0.9999], ["Ga", 0.8339, 0.6688, 0.9995], ["Ga", 0.8334, 0.1663, 0.0008], ["N", 0.1662, 0.6627, 0.0134], ["N", 0.3293, 0.9958, 0.0137], ["N", 0.1652, 0.1628, 0.0115], ["N", 0.3333, 0.4978, 0.0143], ["N", 0.4942, 0.8287, 0.0127], ["N", 0.499, 0.3305, 0.0115], ["N", 0.6664, 0.6731, 0.0109], ["N", 0.8333, 0.0007, 0.013], ["N", 0.6636, 0.1617, 0.0133], ["N", 0.8314, 0.4989, 0.0119], ["N", 0.9979, 0.8307, 0.0142], ["N", 0.0025, 0.332, 0.0136], ["Ga", 0.1672, 0.6662, 0.0525], ["Ga", 0.3332, 0.9996, 0.0525], ["Ga", 0.1666, 0.166, 0.0518], ["Ga", 0.3332, 0.5, 0.0528], ["Ga", 0.4993, 0.8325, 0.0521], ["Ga", 0.4997, 0.3325, 0.0519], ["Ga", 0.6671, 0.6685, 0.0515], ["Ga", 0.8332, 1.0, 0.0522], ["Ga", 0.6662, 0.1656, 0.0524], ["Ga", 0.8334, 0.5002, 0.0519], ["Ga", 0.9999, 0.8332, 0.0528], ["Ga", 0.0008, 0.3334, 0.0526], ["N", 0.0, 0.5, 0.0653], ["N", 0.1667, 0.8333, 0.0653], ["N", 0.0, 0.0, 0.0653], ["N", 0.1667, 0.3333, 0.0653], ["N", 0.3333, 0.6667, 0.0653], ["N", 0.3333, 0.1667, 0.0653], ["N", 0.5, 0.5, 0.0653], ["N", 0.6667, 0.8333, 0.0653], ["N", 0.5, 0.0, 0.0653], ["N", 0.6667, 0.3333, 0.0653], ["N", 0.8333, 0.6667, 0.0653], ["N", 0.8333, 0.1667, 0.0653], ["Ga", 0.0, 0.5, 0.1047], ["Ga", 0.1667, 0.8333, 0.1047], ["Ga", 0.0, 0.0, 0.1047], ["Ga", 0.1667, 0.3333, 0.1047], ["Ga", 0.3333, 0.6667, 0.1047], ["Ga", 0.3333, 0.1667, 0.1047], ["Ga", 0.5, 0.5, 0.1047], ["Ga", 0.6667, 0.8333, 0.1047], ["Ga", 0.5, 0.0, 0.1047], ["Ga", 0.6667, 0.3333, 0.1047], ["Ga", 0.8333, 0.6667, 0.1047], ["Ga", 0.8333, 0.1667, 0.1047], ["N", 0.1667, 0.6667, 0.1176], ["N", 0.3333, 1.0, 0.1176], ["N", 0.1667, 0.1667, 0.1176], ["N", 0.3333, 0.5, 0.1176], ["N", 0.5, 0.8333, 0.1176], ["N", 0.5, 0.3333, 0.1176], ["N", 0.6667, 0.6667, 0.1176], ["N", 0.8333, 1.0, 0.1176], ["N", 0.6667, 0.1667, 0.1176], ["N", 0.8333, 0.5, 0.1176], ["N", 0.0, 0.8333, 0.1176], ["N", 1.0, 0.3333, 0.1176], ["Ga", 0.1667, 0.6667, 0.1571], ["Ga", 0.3333, 1.0, 0.1571], ["Ga", 0.1667, 0.1667, 0.1571], ["Ga", 0.3333, 0.5, 0.1571], ["Ga", 0.5, 0.8333, 0.1571], ["Ga", 0.5, 0.3333, 0.1571], ["Ga", 0.6667, 0.6667, 0.1571], ["Ga", 0.8333, 1.0, 0.1571], ["Ga", 0.6667, 0.1667, 0.1571], ["Ga", 0.8333, 0.5, 0.1571], ["Ga", 0.0, 0.8333, 0.1571], ["Ga", 1.0, 0.3333, 0.1571], ["N", 0.0, 0.5, 0.17], ["N", 0.1667, 0.8333, 0.17], ["N", 0.0, 0.0, 0.17], ["N", 0.1667, 0.3333, 0.17], ["N", 0.3333, 0.6667, 0.17], ["N", 0.3333, 0.1667, 0.17], ["N", 0.5, 0.5, 0.17], ["N", 0.6667, 0.8333, 0.17], ["N", 0.5, 0.0, 0.17], ["N", 0.6667, 0.3333, 0.17], ["N", 0.8333, 0.6667, 0.17], ["N", 0.8333, 0.1667, 0.17], ["Ga", 0.0, 0.5, 0.2094], ["Ga", 0.1667, 0.8333, 0.2094], ["Ga", 0.0, 0.0, 0.2094], ["Ga", 0.1667, 0.3333, 0.2094], ["Ga", 0.3333, 0.6667, 0.2094], ["Ga", 0.3333, 0.1667, 0.2094], ["Ga", 0.5, 0.5, 0.2094], ["Ga", 0.6667, 0.8333, 0.2094], ["Ga", 0.5, 0.0, 0.2094], ["Ga", 0.6667, 0.3333, 0.2094], ["Ga", 0.8333, 0.6667, 0.2094], ["Ga", 0.8333, 0.1667, 0.2094], ["N", 0.1667, 0.6667, 0.2223], ["N", 0.3333, 1.0, 0.2223], ["N", 0.1667, 0.1667, 0.2223], ["N", 0.3333, 0.5, 0.2223], ["N", 0.5, 0.8333, 0.2223], ["N", 0.5, 0.3333, 0.2223], ["N", 0.6667, 0.6667, 0.2223], ["N", 0.8333, 1.0, 0.2223], ["N", 0.6667, 0.1667, 0.2223], ["N", 0.8333, 0.5, 0.2223], ["N", 0.0, 0.8333, 0.2223], ["N", 1.0, 0.3333, 0.2223], ["H", 0.3333, 1.0, 0.2429], ["H", 0.1667, 0.1667, 0.2429], ["H", 0.3333, 0.5, 0.2429], ["H", 0.5, 0.8333, 0.2429], ["H", 0.6667, 0.6667, 0.2429], ["H", 0.6667, 0.1667, 0.2429], ["H", 0.8333, 0.5, 0.2429], ["H", 0.0, 0.8333, 0.2429], ["H", 1.0, 0.3333, 0.2429], ["P", 0.332, 0.4635, 0.7514], ["P", 0.8218, 0.0633, 0.6768], ["O", 0.9515, 0.8185, 0.7773], ["O", 0.7352, 0.818, 0.793], ["O", 0.7641, 0.8128, 0.9311], ["O", 0.7153, 0.8845, 0.6028], ["O", 0.6914, 0.5048, 0.9205], ["O", 0.2948, 0.5364, 0.7321], ["O", 0.9212, 0.6687, 0.8691], ["O", 0.8316, 0.3738, 0.6458], ["P", 0.5991, 0.4073, 0.6981], ["P", 0.7688, 0.2618, 0.9477], ["O", 0.5796, 0.679, 0.848], ["P", 0.341, 0.4931, 0.954], ["O", 0.403, 0.279, 0.6455], ["O", 0.9477, 0.0142, 0.8649], ["P", 0.5775, 0.9617, 0.9434], ["O", 0.6634, 0.9457, 0.9665], ["O", 0.3056, 0.1711, 0.6], ["O", 0.8573, 0.3813, 0.9277], ["O", 0.6121, 0.1489, 0.6406], ["P", 0.007, 0.5589, 0.8088], ["N", 0.177, 0.8427, 0.9638], ["N", 0.1608, 0.3878, 0.8298], ["O", 0.368, 0.492, 0.643], ["O", 0.1302, 0.1621, 0.6381], ["O", 0.7788, 0.967, 0.6988], ["P", 0.5875, 0.5128, 0.7769], ["O", 0.7533, 0.5153, 0.7047], ["O", 0.0106, 0.8505, 0.9259], ["O", 0.0289, 0.5203, 0.9643], ["P", 0.4263, 0.2556, 0.7463], ["O", 0.0088, 0.3115, 0.6258], ["O", 0.497, 0.5598, 0.7606], ["O", 0.2439, 0.4208, 0.7791], ["O", 0.2394, 0.3729, 0.6], ["O", 0.8505, 0.6876, 0.6003], ["P", 0.9795, 0.7524, 0.8452], ["O", 0.8474, 0.8342, 0.6373], ["N", 0.9882, 0.0092, 0.8126], ["O", 0.0641, 0.6943, 0.8259], ["P", 0.982, 0.4257, 0.6304], ["O", 0.2927, 0.2372, 0.9117], ["O", 0.7639, 0.1611, 0.6009], ["O", 0.0239, 0.4234, 0.6968], ["O", 0.7595, 0.5713, 0.6458], ["P", 0.34, 0.3773, 0.9021], ["O", 0.5843, 0.7426, 0.6444], ["O", 0.2122, 0.3587, 0.9637], ["P", 0.6337, 0.454, 0.894], ["O", 0.5011, 0.5237, 0.6], ["O", 0.4025, 0.4148, 0.8369], ["O", 0.6313, 0.2905, 0.5997], ["P", 0.364, 0.5059, 0.6118], ["N", 0.062, 0.6502, 0.9208], ["O", 0.6699, 0.4003, 0.8705], ["O", 0.9836, 0.1758, 0.6734], ["N", 0.5338, 0.3122, 0.723], ["O", 0.8656, 0.7406, 0.824], ["P", 0.4956, 0.5721, 0.829], ["P", 0.9094, 0.6804, 0.7635], ["O", 0.3533, 0.4938, 0.9221], ["O", 0.2551, 0.3906, 0.8769], ["P", 0.1211, 0.1656, 0.6711], ["O", 0.5174, 0.3541, 0.7737], ["O", 0.3906, 0.6034, 0.8112], ["O", 0.1038, 0.4404, 0.9212], ["P", 0.7134, 0.8527, 0.6333], ["O", 0.5885, 0.548, 0.8066], ["O", 0.3458, 0.6307, 0.6034], ["P", 0.0465, 0.0346, 0.8434], ["O", 0.08, 0.5429, 0.6506], ["O", 0.4757, 0.4978, 0.9636], ["O", 0.3488, 0.1109, 0.7542], ["O", 0.3295, 0.1178, 0.9618], ["O", 0.8734, 0.7736, 0.6921], ["O", 0.2424, 0.3189, 0.6771], ["P", 0.8845, 0.8304, 0.9462], ["P", 0.8956, 0.6684, 0.7048], ["O", 0.1544, 0.5718, 0.7983], ["O", 0.184, 0.8156, 0.6004], ["P", 0.1123, 0.795, 0.9328], ["P", 0.2296, 0.489, 0.8064], ["P", 0.1698, 0.8365, 0.63], ["O", 0.9059, 0.4226, 0.8188], ["O", 0.4913, 0.4533, 0.8885], ["P", 0.0824, 0.5582, 0.6836], ["O", 0.0495, 0.0027, 0.6], ["N", 0.9519, 0.6807, 0.7345], ["P", 0.2394, 0.3259, 0.8475], ["O", 0.2116, 0.9924, 0.6352], ["N", 0.4605, 0.9814, 0.9615], ["O", 0.2578, 0.9077, 0.6926], ["O", 0.6727, 0.3006, 0.9631], ["O", 0.4995, 0.0238, 0.5996], ["N", 0.1986, 0.1732, 0.8444], ["O", 0.093, 0.9087, 0.8462], ["P", 0.6286, 0.1572, 0.609], ["O", 0.2689, 0.8094, 0.646], ["O", 0.2387, 0.6682, 0.6873], ["O", 0.6307, 0.3041, 0.6776], ["P", 0.3194, 0.9808, 0.9526], ["P", 0.1781, 0.0899, 0.6175], ["O", 0.9611, 0.965, 0.9639], ["P", 0.028, 0.5032, 0.9334], ["P", 0.3269, 0.8389, 0.6802], ["O", 0.0153, 0.7505, 0.6388], ["P", 0.8537, 0.6966, 0.631], ["O", 0.121, 0.0506, 0.6847], ["O", 0.9956, 0.6349, 0.6866], ["O", 0.3218, 0.3229, 0.743], ["O", 0.778, 0.0071, 0.6468], ["O", 0.9747, 0.5024, 0.605], ["O", 0.8626, 0.7015, 0.9633], ["P", 0.3952, 0.3853, 0.6619], ["O", 0.4751, 0.8857, 0.6774], ["O", 0.5225, 0.8679, 0.9206], ["N", 0.5159, 0.4663, 0.6829], ["O", 0.8635, 0.2335, 0.9658], ["P", 0.8749, 0.8617, 0.8034], ["O", 0.7356, 0.5836, 0.7658], ["O", 0.3394, 0.6257, 0.9626], ["O", 0.9587, 0.5935, 0.7808], ["P", 0.714, 0.2549, 0.662], ["O", 0.765, 0.1743, 0.6792], ["O", 0.6772, 0.1238, 0.9315], ["O", 0.2663, 0.931, 0.9223]]}, "structure_after_r2scan": {"lattice_angstrom": [[9.567, 5.524, 0.0], [-9.567, 5.524, 0.0], [0.0, 0.0, 49.611]], "sites_fractional": [["Ga", 0.9985, 0.499, 0.568], ["Ga", 0.1657, 0.8316, 0.5641], ["Ga", 0.0029, 0.0018, 0.5643], ["Ga", 0.1741, 0.338, 0.5655], ["Ga", 0.3341, 0.6628, 0.5668], ["Ga", 0.3303, 0.1671, 0.5645], ["Ga", 0.5026, 0.5037, 0.5634], ["Ga", 0.6708, 0.8358, 0.5675], ["Ga", 0.4967, 0.9987, 0.5632], ["Ga", 0.6637, 0.3317, 0.5636], ["Ga", 0.8344, 0.6679, 0.564], ["Ga", 0.8278, 0.1657, 0.5661], ["N", 0.1666, 0.6628, 0.5537], ["N", 0.3306, 0.9999, 0.552], ["N", 0.1663, 0.1698, 0.5517], ["N", 0.3356, 0.5031, 0.5508], ["N", 0.5006, 0.8314, 0.5541], ["N", 0.4978, 0.3336, 0.5524], ["N", 0.67, 0.6717, 0.5523], ["N", 0.8352, 0.003, 0.5534], ["N", 0.6647, 0.1657, 0.5506], ["N", 0.8337, 0.4987, 0.5531], ["N", 0.0016, 0.8345, 0.5518], ["N", 0.0004, 0.3329, 0.5551], ["Ga", 0.1668, 0.6653, 0.5138], ["Ga", 0.3329, 0.0002, 0.5127], ["Ga", 0.1666, 0.1676, 0.5128], ["Ga", 0.3333, 0.5005, 0.5125], ["Ga", 0.5001, 0.8321, 0.5138], ["Ga", 0.4994, 0.3333, 0.5129], ["Ga", 0.6672, 0.6682, 0.513], ["Ga", 0.8333, 0.0006, 0.5136], ["Ga", 0.6668, 0.1666, 0.5123], ["Ga", 0.834, 0.4998, 0.5133], ["Ga", 0.0004, 0.8338, 0.5127], ["Ga", 0.0001, 0.3333, 0.5142], ["N", 0.0, 0.5, 0.5003], ["N", 0.1667, 0.8333, 0.5003], ["N", 0.0, 0.0, 0.5003], ["N", 0.1667, 0.3333, 0.5003], ["N", 0.3333, 0.6667, 0.5003], ["N", 0.3333, 0.1667, 0.5003], ["N", 0.5, 0.5, 0.5003], ["N", 0.6667, 0.8333, 0.5003], ["N", 0.5, 0.0, 0.5003], ["N", 0.6667, 0.3333, 0.5003], ["N", 0.8333, 0.6667, 0.5003], ["N", 0.8333, 0.1667, 0.5003], ["Ga", 0.0, 0.5, 0.4608], ["Ga", 0.1667, 0.8333, 0.4608], ["Ga", 0.0, 0.0, 0.4608], ["Ga", 0.1667, 0.3333, 0.4608], ["Ga", 0.3333, 0.6667, 0.4608], ["Ga", 0.3333, 0.1667, 0.4608], ["Ga", 0.5, 0.5, 0.4608], ["Ga", 0.6667, 0.8333, 0.4608], ["Ga", 0.5, 0.0, 0.4608], ["Ga", 0.6667, 0.3333, 0.4608], ["Ga", 0.8333, 0.6667, 0.4608], ["Ga", 0.8333, 0.1667, 0.4608], ["N", 0.1667, 0.6667, 0.4479], ["N", 0.3333, 1.0, 0.4479], ["N", 0.1667, 0.1667, 0.4479], ["N", 0.3333, 0.5, 0.4479], ["N", 0.5, 0.8333, 0.4479], ["N", 0.5, 0.3333, 0.4479], ["N", 0.6667, 0.6667, 0.4479], ["N", 0.8333, 1.0, 0.4479], ["N", 0.6667, 0.1667, 0.4479], ["N", 0.8333, 0.5, 0.4479], ["N", 0.0, 0.8333, 0.4479], ["N", 1.0, 0.3333, 0.4479], ["Ga", 0.1667, 0.6667, 0.4085], ["Ga", 0.3333, 1.0, 0.4085], ["Ga", 0.1667, 0.1667, 0.4085], ["Ga", 0.3333, 0.5, 0.4085], ["Ga", 0.5, 0.8333, 0.4085], ["Ga", 0.5, 0.3333, 0.4085], ["Ga", 0.6667, 0.6667, 0.4085], ["Ga", 0.8333, 1.0, 0.4085], ["Ga", 0.6667, 0.1667, 0.4085], ["Ga", 0.8333, 0.5, 0.4085], ["Ga", 0.0, 0.8333, 0.4085], ["Ga", 1.0, 0.3333, 0.4085], ["N", 0.0, 0.5, 0.3956], ["N", 0.1667, 0.8333, 0.3956], ["N", 0.0, 0.0, 0.3956], ["N", 0.1667, 0.3333, 0.3956], ["N", 0.3333, 0.6667, 0.3956], ["N", 0.3333, 0.1667, 0.3956], ["N", 0.5, 0.5, 0.3956], ["N", 0.6667, 0.8333, 0.3956], ["N", 0.5, 0.0, 0.3956], ["N", 0.6667, 0.3333, 0.3956], ["N", 0.8333, 0.6667, 0.3956], ["N", 0.8333, 0.1667, 0.3956], ["Ga", 0.0, 0.5, 0.3561], ["Ga", 0.1667, 0.8333, 0.3561], ["Ga", 0.0, 0.0, 0.3561], ["Ga", 0.1667, 0.3333, 0.3561], ["Ga", 0.3333, 0.6667, 0.3561], ["Ga", 0.3333, 0.1667, 0.3561], ["Ga", 0.5, 0.5, 0.3561], ["Ga", 0.6667, 0.8333, 0.3561], ["Ga", 0.5, 0.0, 0.3561], ["Ga", 0.6667, 0.3333, 0.3561], ["Ga", 0.8333, 0.6667, 0.3561], ["Ga", 0.8333, 0.1667, 0.3561], ["N", 0.1667, 0.6667, 0.3432], ["N", 0.3333, 1.0, 0.3432], ["N", 0.1667, 0.1667, 0.3432], ["N", 0.3333, 0.5, 0.3432], ["N", 0.5, 0.8333, 0.3432], ["N", 0.5, 0.3333, 0.3432], ["N", 0.6667, 0.6667, 0.3432], ["N", 0.8333, 1.0, 0.3432], ["N", 0.6667, 0.1667, 0.3432], ["N", 0.8333, 0.5, 0.3432], ["N", 0.0, 0.8333, 0.3432], ["N", 1.0, 0.3333, 0.3432], ["H", 0.3333, 1.0, 0.3227], ["H", 0.1667, 0.1667, 0.3227], ["H", 0.3333, 0.5, 0.3227], ["H", 0.5, 0.8333, 0.3227], ["H", 0.6667, 0.6667, 0.3227], ["H", 0.6667, 0.1667, 0.3227], ["H", 0.8333, 0.5, 0.3227], ["H", 0.0, 0.8333, 0.3227], ["H", 1.0, 0.3333, 0.3227], ["Ga", 0.0006, 0.4967, 0.0005], ["Ga", 0.1605, 0.8262, 0.0015], ["Ga", 0.9963, 0.9936, 0.0002], ["Ga", 0.1698, 0.3336, 0.0004], ["Ga", 0.3309, 0.661, 0.0007], ["Ga", 0.3312, 0.1611, 0.9992], ["Ga", 0.5011, 0.5018, 0.0011], ["Ga", 0.6645, 0.8448, 0.998], ["Ga", 0.4955, 0.9968, 0.9999], ["Ga", 0.6672, 0.3292, 0.9998], ["Ga", 0.8346, 0.6687, 0.9999], ["Ga", 0.8335, 0.1667, 0.0008], ["N", 0.1666, 0.6632, 0.0135], ["N", 0.33, 0.9968, 0.0137], ["N", 0.1654, 0.1631, 0.0116], ["N", 0.3342, 0.4981, 0.0147], ["N", 0.4948, 0.8301, 0.0129], ["N", 0.4998, 0.331, 0.0115], ["N", 0.6676, 0.6742, 0.0113], ["N", 0.8334, 0.0013, 0.0131], ["N", 0.6639, 0.1623, 0.0132], ["N", 0.8318, 0.4989, 0.0122], ["N", 0.9988, 0.8311, 0.0145], ["N", 0.0036, 0.3326, 0.0135], ["Ga", 0.1671, 0.6664, 0.0525], ["Ga", 0.3332, 0.9996, 0.0524], ["Ga", 0.1665, 0.1661, 0.0517], ["Ga", 0.3332, 0.4999, 0.053], ["Ga", 0.4994, 0.8329, 0.0521], ["Ga", 0.4998, 0.3325, 0.0517], ["Ga", 0.6672, 0.6689, 0.0515], ["Ga", 0.8331, 0.0001, 0.0521], ["Ga", 0.666, 0.1657, 0.0523], ["Ga", 0.8332, 0.5001, 0.0519], ["Ga", 0.0001, 0.8333, 0.0528], ["Ga", 0.001, 0.3336, 0.0524], ["N", 0.0, 0.5, 0.0653], ["N", 0.1667, 0.8333, 0.0653], ["N", 0.0, 0.0, 0.0653], ["N", 0.1667, 0.3333, 0.0653], ["N", 0.3333, 0.6667, 0.0653], ["N", 0.3333, 0.1667, 0.0653], ["N", 0.5, 0.5, 0.0653], ["N", 0.6667, 0.8333, 0.0653], ["N", 0.5, 0.0, 0.0653], ["N", 0.6667, 0.3333, 0.0653], ["N", 0.8333, 0.6667, 0.0653], ["N", 0.8333, 0.1667, 0.0653], ["Ga", 0.0, 0.5, 0.1047], ["Ga", 0.1667, 0.8333, 0.1047], ["Ga", 0.0, 0.0, 0.1047], ["Ga", 0.1667, 0.3333, 0.1047], ["Ga", 0.3333, 0.6667, 0.1047], ["Ga", 0.3333, 0.1667, 0.1047], ["Ga", 0.5, 0.5, 0.1047], ["Ga", 0.6667, 0.8333, 0.1047], ["Ga", 0.5, 0.0, 0.1047], ["Ga", 0.6667, 0.3333, 0.1047], ["Ga", 0.8333, 0.6667, 0.1047], ["Ga", 0.8333, 0.1667, 0.1047], ["N", 0.1667, 0.6667, 0.1176], ["N", 0.3333, 1.0, 0.1176], ["N", 0.1667, 0.1667, 0.1176], ["N", 0.3333, 0.5, 0.1176], ["N", 0.5, 0.8333, 0.1176], ["N", 0.5, 0.3333, 0.1176], ["N", 0.6667, 0.6667, 0.1176], ["N", 0.8333, 1.0, 0.1176], ["N", 0.6667, 0.1667, 0.1176], ["N", 0.8333, 0.5, 0.1176], ["N", 0.0, 0.8333, 0.1176], ["N", 1.0, 0.3333, 0.1176], ["Ga", 0.1667, 0.6667, 0.1571], ["Ga", 0.3333, 1.0, 0.1571], ["Ga", 0.1667, 0.1667, 0.1571], ["Ga", 0.3333, 0.5, 0.1571], ["Ga", 0.5, 0.8333, 0.1571], ["Ga", 0.5, 0.3333, 0.1571], ["Ga", 0.6667, 0.6667, 0.1571], ["Ga", 0.8333, 1.0, 0.1571], ["Ga", 0.6667, 0.1667, 0.1571], ["Ga", 0.8333, 0.5, 0.1571], ["Ga", 0.0, 0.8333, 0.1571], ["Ga", 1.0, 0.3333, 0.1571], ["N", 0.0, 0.5, 0.17], ["N", 0.1667, 0.8333, 0.17], ["N", 0.0, 0.0, 0.17], ["N", 0.1667, 0.3333, 0.17], ["N", 0.3333, 0.6667, 0.17], ["N", 0.3333, 0.1667, 0.17], ["N", 0.5, 0.5, 0.17], ["N", 0.6667, 0.8333, 0.17], ["N", 0.5, 0.0, 0.17], ["N", 0.6667, 0.3333, 0.17], ["N", 0.8333, 0.6667, 0.17], ["N", 0.8333, 0.1667, 0.17], ["Ga", 0.0, 0.5, 0.2094], ["Ga", 0.1667, 0.8333, 0.2094], ["Ga", 0.0, 0.0, 0.2094], ["Ga", 0.1667, 0.3333, 0.2094], ["Ga", 0.3333, 0.6667, 0.2094], ["Ga", 0.3333, 0.1667, 0.2094], ["Ga", 0.5, 0.5, 0.2094], ["Ga", 0.6667, 0.8333, 0.2094], ["Ga", 0.5, 0.0, 0.2094], ["Ga", 0.6667, 0.3333, 0.2094], ["Ga", 0.8333, 0.6667, 0.2094], ["Ga", 0.8333, 0.1667, 0.2094], ["N", 0.1667, 0.6667, 0.2223], ["N", 0.3333, 1.0, 0.2223], ["N", 0.1667, 0.1667, 0.2223], ["N", 0.3333, 0.5, 0.2223], ["N", 0.5, 0.8333, 0.2223], ["N", 0.5, 0.3333, 0.2223], ["N", 0.6667, 0.6667, 0.2223], ["N", 0.8333, 1.0, 0.2223], ["N", 0.6667, 0.1667, 0.2223], ["N", 0.8333, 0.5, 0.2223], ["N", 0.0, 0.8333, 0.2223], ["N", 1.0, 0.3333, 0.2223], ["H", 0.3333, 1.0, 0.2429], ["H", 0.1667, 0.1667, 0.2429], ["H", 0.3333, 0.5, 0.2429], ["H", 0.5, 0.8333, 0.2429], ["H", 0.6667, 0.6667, 0.2429], ["H", 0.6667, 0.1667, 0.2429], ["H", 0.8333, 0.5, 0.2429], ["H", 0.0, 0.8333, 0.2429], ["H", 1.0, 0.3333, 0.2429], ["P", 0.3816, 0.5225, 0.7527], ["P", 0.8287, 0.0641, 0.677], ["O", 0.9837, 0.8535, 0.7742], ["O", 0.7622, 0.8368, 0.791], ["O", 0.7587, 0.8076, 0.9327], ["O", 0.7131, 0.8819, 0.6032], ["O", 0.7453, 0.5379, 0.913], ["O", 0.3455, 0.6073, 0.7364], ["O", 0.9648, 0.7027, 0.8665], ["O", 0.8405, 0.3697, 0.6454], ["P", 0.605, 0.4119, 0.6989], ["P", 0.7711, 0.2633, 0.9474], ["O", 0.6311, 0.7057, 0.8498], ["P", 0.346, 0.4991, 0.9542], ["O", 0.4086, 0.2793, 0.6459], ["O", 0.971, 0.0554, 0.8624], ["P", 0.5776, 0.9639, 0.9433], ["O", 0.6621, 0.9491, 0.967], ["O", 0.2979, 0.1504, 0.6013], ["O", 0.8612, 0.3814, 0.9274], ["O", 0.6134, 0.1519, 0.6413], ["P", 0.0632, 0.6147, 0.8066], ["N", 0.1774, 0.8444, 0.9639], ["N", 0.2045, 0.4407, 0.8308], ["O", 0.374, 0.4929, 0.6431], ["O", 0.1358, 0.1653, 0.6393], ["O", 0.7869, 0.9688, 0.6992], ["P", 0.6279, 0.5473, 0.7774], ["O", 0.7529, 0.5269, 0.7084], ["O", 0.008, 0.8495, 0.9261], ["O", 0.0239, 0.524, 0.9647], ["P", 0.4387, 0.2885, 0.7473], ["O", 0.0123, 0.305, 0.6235], ["O", 0.5482, 0.6079, 0.7616], ["O", 0.2985, 0.4704, 0.7809], ["O", 0.2497, 0.3678, 0.6001], ["O", 0.8507, 0.6865, 0.5999], ["P", 0.0189, 0.7912, 0.843], ["O", 0.8389, 0.8216, 0.6376], ["N", 0.0111, 0.0379, 0.8105], ["O", 0.1165, 0.7498, 0.8238], ["P", 0.9898, 0.4203, 0.63], ["O", 0.3489, 0.2727, 0.9107], ["O", 0.7627, 0.1598, 0.6016], ["O", 0.0488, 0.4189, 0.6992], ["O", 0.7453, 0.5545, 0.6435], ["P", 0.375, 0.4081, 0.9017], ["O", 0.5806, 0.7511, 0.6456], ["O", 0.2207, 0.3618, 0.9641], ["P", 0.667, 0.5015, 0.8881], ["O", 0.5082, 0.5321, 0.6001], ["O", 0.437, 0.4482, 0.8386], ["O", 0.6316, 0.2908, 0.6003], ["P", 0.3681, 0.5052, 0.612], ["N", 0.0643, 0.6515, 0.9211], ["O", 0.6786, 0.4522, 0.8617], ["O", 0.9887, 0.1805, 0.6738], ["N", 0.5333, 0.3083, 0.7225], ["O", 0.9038, 0.7718, 0.8214], ["P", 0.54, 0.6039, 0.8305], ["P", 0.9461, 0.7131, 0.7617], ["O", 0.3613, 0.5071, 0.9228], ["O", 0.2819, 0.4127, 0.8776], ["P", 0.1273, 0.1709, 0.6722], ["O", 0.5495, 0.3894, 0.772], ["O", 0.4424, 0.6491, 0.8138], ["O", 0.1093, 0.4421, 0.9236], ["P", 0.7122, 0.8515, 0.6337], ["O", 0.6224, 0.569, 0.8076], ["O", 0.3398, 0.6241, 0.6039], ["P", 0.0695, 0.0708, 0.8411], ["O", 0.0895, 0.5269, 0.6514], ["O", 0.4821, 0.5073, 0.9642], ["O", 0.343, 0.1541, 0.7588], ["O", 0.3265, 0.1185, 0.962], ["O", 0.8898, 0.7673, 0.6863], ["O", 0.2501, 0.3237, 0.6776], ["P", 0.8826, 0.8266, 0.9466], ["P", 0.9047, 0.6683, 0.703], ["O", 0.2139, 0.629, 0.7985], ["O", 0.1767, 0.8168, 0.6008], ["P", 0.1119, 0.7958, 0.9327], ["P", 0.2814, 0.541, 0.8076], ["P", 0.1573, 0.8269, 0.6306], ["O", 0.9577, 0.4803, 0.8165], ["O", 0.5279, 0.5098, 0.8908], ["P", 0.0899, 0.5466, 0.6844], ["O", 0.0372, 0.0087, 0.6011], ["N", 0.9711, 0.7052, 0.7319], ["P", 0.2713, 0.3625, 0.8469], ["O", 0.1837, 0.9768, 0.6372], ["N", 0.4606, 0.9855, 0.9613], ["O", 0.2283, 0.8867, 0.6934], ["O", 0.6766, 0.304, 0.9629], ["O", 0.4989, 0.0237, 0.6005], ["N", 0.2216, 0.2095, 0.8417], ["O", 0.1195, 0.9498, 0.8461], ["P", 0.6281, 0.1573, 0.6096], ["O", 0.2589, 0.8037, 0.6464], ["O", 0.2419, 0.6673, 0.6878], ["O", 0.6519, 0.3167, 0.6789], ["P", 0.3184, 0.983, 0.9524], ["P", 0.1679, 0.0824, 0.6185], ["O", 0.9584, 0.9608, 0.9645], ["P", 0.0299, 0.5047, 0.9338], ["P", 0.3146, 0.8366, 0.6811], ["O", 0.0035, 0.7289, 0.6391], ["P", 0.8447, 0.6844, 0.6307], ["O", 0.1252, 0.0585, 0.6871], ["O", 0.9826, 0.6001, 0.6867], ["O", 0.3637, 0.3837, 0.7414], ["O", 0.7865, 0.0071, 0.647], ["O", 0.9849, 0.5045, 0.6056], ["O", 0.8644, 0.6993, 0.9638], ["P", 0.4021, 0.3866, 0.6622], ["O", 0.4655, 0.9003, 0.679], ["O", 0.5212, 0.8665, 0.9211], ["N", 0.5226, 0.4702, 0.6831], ["O", 0.864, 0.2348, 0.9659], ["P", 0.9051, 0.8893, 0.8007], ["O", 0.7796, 0.6045, 0.7688], ["O", 0.3389, 0.6278, 0.9637], ["O", 0.0256, 0.6514, 0.7776], ["P", 0.7209, 0.2565, 0.6622], ["O", 0.7678, 0.1722, 0.6793], ["O", 0.6785, 0.1246, 0.9314], ["O", 0.2642, 0.9324, 0.9222]]}, "definitions": "The barrier for holes is the channel's valence edge less the insulator's, and that for electrons is the insulator's conduction edge less the channel's. By our own rule, the glass's valence edge passes over one filled level for every 20 anions, which in oxides usually puts it 0.2 to 0.7 eV under the highest, and with nitrogen can put it further. Its conduction edge passes over up to as many empty levels that are spread over fewer than ten atoms.", "notes_on_the_results": {"why_null": "Most of this design's stacks have no gap, so charge can cross their interfaces and pin the line-up. The mean barriers are left null, as are those of each stack with no gap."}, "run_times": ["r²SCAN and HSE06 on the channel's crystal (4 atoms): 11 s on 16 vCPUs (Intel Xeon).", "melt, quench and vibrations of the glass with PET-MAD, 6 runs (115 atoms): 1,892 to 2,780 s each on 4 vCPUs (AMD EPYC).", "r²SCAN relaxation of the glass in the DFT code, 4 runs (115 atoms): 360 to 850 s each on 16 vCPUs (AMD EPYC, Intel Xeon).", "levels of the glass in the DFT code, once with HSE06 and twice with dielectric-dependent PBE0, 4 runs (115 atoms): 270 to 405 s each on 16 vCPUs (AMD EPYC).", "r²SCAN relaxation of the glass in the DFT code, with no result, 2 runs: 661 to 1,967 s each on 16 vCPUs (AMD EPYC).", "melt and quench of the insulator on the channel with PET-MAD, 10 runs (295 atoms): 1,335 to 2,876 s each on 16 vCPUs (AMD EPYC, Intel Xeon).", "r²SCAN relaxation of the stack in the DFT code, 10 runs (385 atoms): 845 to 1,955 s each on 16 vCPUs (Intel Xeon)."]}